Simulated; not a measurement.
{"formula": "Pd5Zn2", "space_group": "C2/c", "property": "optical response and colour of a metal", "method": {"name": "r²SCAN", "program": "dft", "known_error": "In our tests on 21 metals, its reflectance near 633 nm missed the measured one by 4 percentage points in the median, but by 19 to 28 in copper, TiN and AuAl₂, and in an earlier test by 38 in VN."}, "notes": ["The spectrum is that of independent particles, without local fields or spin–orbit coupling. The free electrons' damping isn't calculated, but taken as 0.1 eV. The transitions between bands are smeared by 0.1 eV, and their lifetimes, which would smooth peaks and dips, are left out.", "A reflectance is a flat surface's at normal incidence, and the colour is that of its mirror reflection in daylight. They and ε are means over polarisations. The film is free-standing and has that mean ε, and the sunlight is AM1.5G. The sphere is far smaller than the wavelength, and a value for a range is a mean over photon energy.", "The lowest plasmon is taken as the first energy at which ε₁ rises through zero with an ε₂ under 2, or under 5 if that zero is sharp."], "structure": {"cell": {"a": 12.317, "b": 4.593, "c": 7.195, "beta": 95.36}, "sites": [["Pd", "4e", 0, 0.2196, 0.25], ["Pd", "8f", 0.1323, 0.194, 0.9561], ["Pd", "8f", 0.2176, 0.3165, 0.3208], ["Zn", "8f", 0.0771, 0.3017, 0.6035]], "relaxed_in": "r²SCAN", "starting_structure": "a calculated one from the Alexandria database"}, "values": {"unscreened_plasma_energy_of_free_electrons_eV": 3.93, "least_unscreened_plasma_energy_over_polarisations_eV": 3.53, "polarisation_of_plasmon_and_onset": "in the direction in which the crystal conducts best", "lowest_plasmon_eV": null, "interband_onset_eV": null, "reflectance_percent": {"450 nm": 57, "550 nm": 61, "633 nm": 63, "650 nm": 63}, "permittivity_at_633_nm": {"ε1": -8.4, "ε2": 20}, "interband_ε2": {"0.5 eV": 71, "0.75 eV": 56, "1 eV": 49, "1.25 eV": 38, "1.5 eV": 30, "2 eV": 20, "3 eV": 11, "5 eV": 5.8}, "plasmonic_quality_−ε1/ε2_at_633_nm": 0.41, "colour_CIELAB": {"L*": 82, "a*": 0, "b*": 4, "C*": 4}, "sunlight_absorbed_by_an_opaque_piece_percent": 35, "daylight_through_a_10_nm_film_percent": 24, "width_of_hyperbolic_range_eV": 0.0, "absorption_of_a_small_sphere_in_water_um2_per_um3": {"400 to 700 nm": 18, "700 to 1350 nm": 4.2}, "mean_interband_ε2_from_800_to_2500_nm": 47}, "ground_state": {"method": "r²SCAN", "program": "dft", "energy_above_hull_meV_per_atom": 35, "magnetic_order": "none"}, "notes_on_the_results": {"notes": ["The free electrons' plasma energy is 3.93 eV (4.2 at 41° from a, 4.0 along b and 3.5 at 36° from c). The plasmon is given for light polarised in the direction in which the crystal conducts best. That polarisation's ε₁ first rises through zero at 6.97 eV, but with an ε₂ of 2.8 that is too damped to count as a plasmon. With such a loss a zero counts only if its width is under a fifth of its energy, and this one's width is 2.76 eV. That polarisation has no plasmon up to 24 eV.", "For light polarised in the direction in which the crystal conducts best, the ε₂ of the transitions between bands is already over 1 at 0.3 eV, the lowest energy that is looked at, so no onset is given.", "At 633 nm, depending on the polarisation, the reflectance runs from 61 to 64%, a contrast of 3 points.", "The absorption of a small sphere of it in water has no strong, clear peak between 0.5 and 5 eV, but rises to 83 μm² per μm³ by 5 eV. The sphere's plasmon needs ε₁ near −3.5 and a small ε₂.", "From 6.93 eV to 7.08 eV, ε₁ is negative for one polarisation and positive for another. But to count as hyperbolic it has to be larger in size than ε₂ in both, and no such range is 0.05 eV wide. Within that stretch it comes nearest at 6.97 eV, where ε is −0.08 + 3.1i along b and 0.08 + 2.9i perpendicular to the ab plane."]}, "run_times": {"this_property": ["r²SCAN single point with independent-particle optics (14 atoms, 300 k-points, 229 bands, k·p interpolation between the k-points): 95 s on 16 vCPUs (AMD EPYC)."]}}